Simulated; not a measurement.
{"formula": "Sc6Fe2Pd", "space_group": "Immm", "property": "electric field gradients and quadrupole couplings", "method": {"name": "r²SCAN", "program": "our DFT code", "known_error": "In our tests on 74 crystals, none a known magnet or with a U, 83 quadrupole couplings lay typically 10% from the measured ones, but small ones can be far off, and in four salts with nearly degenerate d orbitals Fe's Mössbauer splittings were mostly 1.6 to 3 times too large."}, "notes": ["The gradients are for atoms at rest. Vzz is the tensor's principal value of largest size. A coupling is the size of eQVzz/h, for the isotope's tabulated quadrupole moment Q (Stone, IAEA, INDC(NDS)-0833, 2021). A site's number counts its element's sites in the structure's order.", "The gradients are those of the magnetic state, whose order, uneven filling of the orbitals or slight distortion can give a site a gradient or an asymmetry that the structure's symmetry forbids. Where it makes a site's atoms differ, the largest is given. An NQR line leaves out the hyperfine field of that order, which would split it.", "The remaining notes are on the crystal's structure and ground state.", "r²SCAN puts the magnetic metals Cr, Fe and Co too low in energy beside many of their compounds, so one that has been made can seem unstable, most of all where that element is among its competing phases.", "r²SCAN can give a metal moments that are too large, or that the real one lacks, and can choose the wrong order."], "caution": "Some of these results are doubtful; see the notes after them.", "values": {"sites": {"Sc1": {"Vzz_1e21_V_per_m2": 2.48, "asymmetry": 0.51, "Vzz_axis": "along a", "isotope": "45Sc", "quadrupole_coupling_size_MHz": 13.2, "highest_NQR_line_MHz": 2.75}, "Sc2": {"Vzz_1e21_V_per_m2": 1.01, "asymmetry": 0.59, "Vzz_axis": "along b", "isotope": "45Sc", "quadrupole_coupling_size_MHz": 5.35, "highest_NQR_line_MHz": 1.1}, "Sc3": {"Vzz_1e21_V_per_m2": -2.56, "asymmetry": 0.17, "Vzz_axis": "towards a neighbouring Fe", "isotope": "45Sc", "quadrupole_coupling_size_MHz": 13.6, "highest_NQR_line_MHz": 2.91}, "Fe1": {"Vzz_1e21_V_per_m2": -3.83, "asymmetry": 0.26}, "Fe2": {"Vzz_1e21_V_per_m2": -1.61, "asymmetry": 0.99}, "Pd1": {"Vzz_1e21_V_per_m2": -12.1, "asymmetry": 0.15, "isotope": "105Pd", "quadrupole_coupling_size_MHz": 193, "highest_NQR_line_MHz": 57.7}, "Pd2": {"Vzz_1e21_V_per_m2": 4.01, "asymmetry": 0.0, "isotope": "105Pd", "quadrupole_coupling_size_MHz": 64.1, "highest_NQR_line_MHz": 19.2}}}, "structure": {"cell": {"a": 9.066, "b": 8.598, "c": 9.121}, "sites": [["Sc", "8l", 0, 0.3055, 0.251], ["Sc", "8m", 0.2012, 0, 0.1823], ["Sc", "8n", 0.2664, 0.3173, 0], ["Fe", "4g", 0, 0.1324, 0], ["Fe", "4i", 0, 0, 0.3842], ["Pd", "2b", 0, 0.5, 0.5], ["Pd", "2d", 0.5, 0, 0.5]], "relaxed_in": "r²SCAN", "starting_structure": "a calculated one from the Alexandria database"}, "ground_state": {"method": "r²SCAN", "program": "our DFT code", "energy_above_hull_meV_per_atom": 84, "magnetic_order": "antiferromagnetic"}, "notes_on_the_results": {"notes": ["The gradient at Pd1 and Pd2 is what is left of large parts that cancel. In our repeats of gradients over 0.3 × 10²¹ V/m² that passed our other checks, our DFT code's and VASP's sizes differed by over a quarter at 3 of 36 sites of Pd and 12 of 55 of Pt.", "At Fe1, Fe2, Pd1 and Pd2, a coarser mesh of k-points may change the gradient by up to a quarter, or by 0.04 × 10²¹ V/m² where it is small.", "Where the asymmetry is near 1, Vzz's sign and axis say little.", "The remaining notes are on the crystal's structure and ground state.", "Against the structure on which the magnetic orders were first compared, the lowest one's relaxation shifts atoms by up to 0.05 Å."]}, "run_times": {"this_property": ["Our DFT code, r²SCAN single point with electric field gradients, 2 runs (36 atoms, spin-polarised): 3.1 min (96 k-points) and 4.1 min (150 k-points) on 16 vCPUs (AMD EPYC)."]}}